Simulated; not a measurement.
{"formula": "Ba2AgBi3", "space_group": "Pmm2", "property": "electric field gradients and quadrupole couplings", "method": {"name": "r²SCAN+rVV10", "program": "dft", "known_error": "In our tests on 74 crystals, 83 quadrupole couplings of various elements lay typically 10% from the measured ones, and within 25% four times in five, though small ones can be far off."}, "notes": ["The gradients are for atoms at rest. Vzz is the tensor's principal value of largest size. A coupling is the size of eQVzz/h, for the isotope's tabulated quadrupole moment Q (Stone, IAEA, INDC(NDS)-0833, 2021, and for Bi arXiv:2503.19488). A site's number counts its element's sites in the structure's order. The gradients are calculated with harder PAW data than usual, which can change the gradients at elements other than Bi by about a tenth.", "Spin–orbit coupling is left out, which can move the gradients at and beside Bi. In our tests it moved some heavy elements' by next to nothing, and Bi's in Bi₂Se₃ by over half."], "caution": "Some of these results are doubtful; see the notes after them.", "structure": {"cell": {"a": 4.838, "b": 5.027, "c": 9.024}, "sites": [["Ba", "1a", 0, 0, 0], ["Ba", "1b", 0, 0.5, 0.4907], ["Ag", "1c", 0.5, 0, 0.6733], ["Bi", "1c", 0.5, 0, 0.3621], ["Bi", "1d", 0.5, 0.5, 0.1563], ["Bi", "1d", 0.5, 0.5, 0.8053]], "relaxed_in": "r²SCAN+rVV10", "starting_structure": "a calculated one from the Alexandria database"}, "values": {"sites": {"Ba1": {"Vzz_1e21_V_per_m2": -2.71, "asymmetry": 0.05, "isotope": "137Ba", "quadrupole_coupling_size_MHz": 15.5, "highest_NQR_line_MHz": 7.74}, "Ba2": {"Vzz_1e21_V_per_m2": -2.05, "asymmetry": 0.59, "isotope": "137Ba", "quadrupole_coupling_size_MHz": 11.7, "highest_NQR_line_MHz": 6.18}, "Ag": {"Vzz_1e21_V_per_m2": 10.4, "asymmetry": 0.75}, "Bi1": {"Vzz_1e21_V_per_m2": -64.1, "asymmetry": 0.05, "Vzz_axis": "along a", "isotope": "209Bi", "quadrupole_coupling_size_MHz": 654, "highest_NQR_line_MHz": 109}, "Bi2": {"Vzz_1e21_V_per_m2": -89.8, "asymmetry": 0.12, "Vzz_axis": "along a", "isotope": "209Bi", "quadrupole_coupling_size_MHz": 917, "highest_NQR_line_MHz": 153}, "Bi3": {"Vzz_1e21_V_per_m2": -42.8, "asymmetry": 0.48, "Vzz_axis": "along a", "isotope": "209Bi", "quadrupole_coupling_size_MHz": 436, "highest_NQR_line_MHz": 71.4}}}, "ground_state": {"method": "r²SCAN+rVV10", "program": "dft", "energy_above_hull_meV_per_atom": 98, "magnetic_order": "none"}, "notes_on_the_results": {"notes": ["By Löwdin's projections, Bi1's p orbital along the axis of Vzz holds 1.39 electrons, and the two across it 1.08 each on average; Bi2's p orbital along the axis of Vzz holds 1.41 electrons, and the two across it 0.97 each on average; Bi3's p orbital along the axis of Vzz holds 1.41 electrons, and the two across it 1.20 each on average. These counts move charge from anions to cations, so they compare only between sites with like neighbours, and to about 0.03 electron. In our tests such counts followed large changes of a gradient, but not always those of about 10%.", "At Ba1, Ba2 and Ag, a coarser mesh of k-points may change the gradient by up to a quarter, or by 0.04 × 10²¹ V/m² where it is small."]}, "run_times": {"this_property": ["r²SCAN+rVV10 single point with electric field gradients, 2 runs (6 atoms, 800 eV cutoff): 52 s (810 k-points) and 64 s (1,820 k-points) on 16 vCPUs (AMD EPYC).", "r²SCAN+rVV10 single point (6 atoms, 392 k-points): 49 s on 4 vCPUs (AMD EPYC).", "Together these used 34 vCPU-minutes."]}}